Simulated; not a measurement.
{"formula": "NiScGaO4", "space_group": "Imma", "property": "lattice thermal conductivity", "of": {"temperature_K": 300}, "method": {"name": "the phonons' Boltzmann equation with three-phonon, four-phonon and isotope scattering but none by spins, and wave-like tunnelling between branches, on forces from r²SCAN+U", "program": "The DFT code, phono3py 4.13 and FourPhonon 1.3, with our own scripts for the force constants", "known_error": "In our test of r²SCAN near 300 K on 44 crystals that are bonded in three dimensions, it lay typically 13% above single crystals' measured values and 50% above polycrystals', and one in ten was off by a factor of 2. None of those was a metal or a magnet, or held hydrogen."}, "notes": ["The conductivity is a mean over directions, for the perfect lattice as it is at 0 K, whether or not that survives to this temperature.", "The force constants were fitted to the forces in 50 randomly displaced supercells, with Born charges found by perturbation theory with PBEsol+U, on the crystal as relaxed in that, with a U of 6.2 eV on Ni.", "The forces are those of the antiferromagnetic state that was calculated, at 0 K. Heat that the spins carry is left out, and so is their scattering of phonons. That scattering would lower the lattice's part, above all where the spins are disordered. In our test at 300 K, MnF₂, MnO and MnTe, and NiO and Fe₂O₃ with a U, came out at 0.7 to 1.4 times their measured conductivities, but Cr₂O₃ at 3.4 times.", "The strongest bonds set the cubic forces' share, which says little of a loosely held atom.", "The carriers' medians are weighted by the heat that each mode carries, and that of the free path needn't be the product of the other two. These medians follow whichever modes still carry the heat, so more scattering can raise them.", "Branches are counted from the lowest at each wavevector.", "The phonons' mesh has 630 wavevectors, and a listed mode's share of the heat is that of all its equivalent wavevectors together. The modes nearest Γ also stand for the longer waves that the mesh misses, so their shares, and those of the lowest frequencies, depend on the mesh.", "Tunnelling between branches is in the conductivity, and is left out of the shares of the heat and of the medians.", "The crystal is taken as perfectly ordered, and any mixing of its elements on one kind of site, as in a solid solution, would usually lower the conductivity, and greatly if their masses differ widely.", "An element's sites are numbered in the order in which the structure lists them.", "The heat capacity and the diffusivity too are the vibrations' alone.", "Wavevectors q are in the reciprocal axes of the conventional cell.", "The remaining notes are on the crystal's structure and ground state.", "In our tests on oxides of divalent Mn or Ni, the gap in r²SCAN with a U was mostly too narrow, by up to 1.8 eV.", "r²SCAN+U can choose the wrong magnetic order, or give one to a crystal that really has none."], "structure": {"cell": {"a": 5.93, "b": 6.087, "c": 8.394}, "sites": [["Ni", "4c", 0.25, 0.25, 0.25], ["Sc", "4a", 0, 0, 0], ["Ga", "4e", 0, 0.25, 0.6269], ["O", "8h", 0, 0.0063, 0.2493], ["O", "8i", 0.2421, 0.25, 0.0017]], "relaxed_in": "r²SCAN+U (U = 2.4 eV on Ni)", "starting_structure": "a calculated one from the Alexandria database"}, "values": {"conductivity_W_per_m_K": 29, "conductivity_by_axis_W_per_m_K": {"a": 29, "b": 30, "c": 27}, "isotopically_pure_conductivity_W_per_m_K": 29, "conductivity_in_100_nm_grains_W_per_m_K": 12, "conductivity_by_axis_within_one_100_nm_grain_W_per_m_K": {"a": 11, "b": 14, "c": 10}, "frequency_below_which_heat_is_carried_in_100_nm_grains_cm-1": {"50%": 114, "90%": 286}, "percent_of_heat_by_the_lowest_three_branches_in_100_nm_grains": 67, "lattice_thermal_diffusivity_mm2_per_s": 9.9, "isochoric_heat_capacity_MJ_per_m3_K": 2.9, "heat_carriers": {"median_free_path_nm": 190, "median_speed_km_per_s": 3.9, "median_lifetime_ps": 42, "percent_of_heat_capacity_that_carries_half_the_heat": 0.48}, "frequency_below_which_heat_is_carried_cm-1": {"50%": 75, "90%": 178}, "percent_of_heat_by_frequency_cm-1": {"0 to 50": 31, "50 to 100": 39, "100 to 150": 17, "150 to 200": 4, "200 to 250": 3, "250 to 300": 2, "over 300": 3}, "percent_of_heat_by_branch": {"1": 25, "2": 40, "3": 21, "4": 1, "5": 1, "6": 1, "7 to 42": 11}, "modes_that_carry_the_most_heat": [{"branch": 3, "at": "q = (1/9, 0, 0)", "equivalent_wavevectors": 2, "frequency_cm-1": 48, "speed_km_per_s": 7.5, "lifetime_ps": 150, "percent_of_heat": 3.8}, {"branch": 2, "at": "q = (1/9, 0, 0)", "equivalent_wavevectors": 2, "frequency_cm-1": 26, "speed_km_per_s": 4.2, "lifetime_ps": 480, "percent_of_heat": 3.7}, {"branch": 2, "at": "q = (0, 1/7, 0)", "equivalent_wavevectors": 2, "frequency_cm-1": 34, "speed_km_per_s": 4.3, "lifetime_ps": 320, "percent_of_heat": 3.6}, {"branch": 1, "at": "q = (1/9, 1/7, 0)", "equivalent_wavevectors": 4, "frequency_cm-1": 42, "speed_km_per_s": 4.1, "lifetime_ps": 210, "percent_of_heat": 3.4}, {"branch": 2, "at": "q = (0, 0, 1/5)", "equivalent_wavevectors": 2, "frequency_cm-1": 34, "speed_km_per_s": 4.2, "lifetime_ps": 310, "percent_of_heat": 3.4}, {"branch": 1, "at": "q = (0, 0, 1/5)", "equivalent_wavevectors": 2, "frequency_cm-1": 33, "speed_km_per_s": 4.1, "lifetime_ps": 290, "percent_of_heat": 3.1}, {"branch": 2, "at": "q = (1/9, 1/7, 1/5)", "equivalent_wavevectors": 8, "frequency_cm-1": 55, "speed_km_per_s": 4.2, "lifetime_ps": 98, "percent_of_heat": 3.0}, {"branch": 3, "at": "q = (1/9, 0, 1/5)", "equivalent_wavevectors": 4, "frequency_cm-1": 77, "speed_km_per_s": 7.4, "lifetime_ps": 51, "percent_of_heat": 2.7}], "heat_capacity_weighted_anharmonic_linewidth_percent_of_frequency": 1.1, "cubic_forces_at_classical_thermal_displacements_percent_of_harmonic": 17, "four_phonon_percent_of_heat_carrying_phonons_scattering": 4, "tunnelling_percent_of_conductivity": 2}, "ground_state": {"method": "r²SCAN+U", "program": "dft", "energy_above_hull_meV_per_atom": 29, "magnetic_order": "antiferromagnetic"}, "notes_on_the_results": {"notes": ["The conductivity would be 4% higher without four-phonon scattering, and unchanged in the relaxation-time approximation.", "Our own correction for the longest sound waves, which phono3py's mesh samples poorly, gives 17% of the conductivity.", "The grains' walls are taken to scatter every phonon. The conductivity in grains includes 0.45 W/(m K) of tunnelling, which was calculated again with the walls' scattering added to the modes' widths. The values by axis within one grain include tunnelling.", "By the fitted force constants, the lowest optical mode at Γ is 145 cm⁻¹, with 56% of its kinetic energy on Sc and 25% on Ni; and the lowest mode of the waves that double the cell, at q = (1/2, 0, 1/2), is 105 cm⁻¹, with 31% of its kinetic energy on Sc, 26% on Ga, 24% on O (15% on O1) and 18% on Ni. A mode can be low because its atoms are heavy, so these shares needn't show which atom is held most loosely.", "A separate calculation of its harmonic spectrum, by frozen waves, found no imaginary mode at its own wavevectors."]}, "run_times": {"this_property": ["Drawing of randomly displaced supercells: 2 s on 4 vCPUs (AMD EPYC).", "r²SCAN+U single point, 54 runs (spin-polarised): from 18 s (112 atoms, 2 k-points) to 86 s (140 atoms, 4 k-points) on 16 vCPUs (AMD EPYC), summing to 34 min.", "PBEsol+U single point (28 atoms, 36 k-points, spin-polarised): 16 s on 4 vCPUs (AMD EPYC).", "PBEsol+U single point (28 atoms, 144 k-points, spin-polarised): 16 s on 16 vCPUs (AMD EPYC).", "PBEsol+U relaxation (28 atoms, 36 k-points, spin-polarised, 5 steps): 12 s on 16 vCPUs (AMD EPYC).", "PBEsol+U single point with band energies, 2 runs (28 atoms, 144 k-points, spin-polarised): 20 s (bands at 8 k-points) and 30 s (bands at 72 k-points) on 16 vCPUs (AMD EPYC).", "PBEsol+U DFPT permittivity and Born charges with their ground state (28 atoms, 72 k-points, further k-points of its own for the field's response, spin-polarised): 2.2 min on 16 vCPUs (AMD EPYC).", "phono3py and FourPhonon, phonon Boltzmann transport with three-phonon scattering and randomly sampled four-phonon processes, after a fit of force constants to given forces (14 atoms, 630 three-phonon q-points): 4.4 min on 16 vCPUs (Intel Xeon).", "Together these used 11 vCPU-hours."]}}